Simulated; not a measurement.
{"material": "P-3m1 PdTe₂(0001) on P3₁21 IrGe₄(0001)", "family": "joints between two conductors", "design": {"substrate": "IrGe4", "film": "PdTe2", "fit": 1}, "method": "One abrupt interface between two stoichiometric slabs in vacuum, at 0 K, with the film strained to the substrate. Indices are on the axes of each space group's standard setting. Each crystal was relaxed beforehand in r²SCAN+rVV10 in VASP. The learned potential PET-MAD ranked its faces and endings, and with D3 chose the arrangement, and but for magnetic metals and some other magnets set the film's thinning and inner displacements and each slab's far face, which DFT holds as they are. r²SCAN+rVV10 in our DFT code (PAW, 480 eV, dipole correction) relaxed up to 6 Å on each side of the interface, and the same atoms of each slab alone, for up to three pairs of endings. The values are those of the pair with the highest work of separation less the cost of its two cuts, which is the potential's less what the bare slabs gain in DFT. That pair's bare substrate is then looked up in a table, made once beforehand, of the slabs that this library's calculations relaxed for the same cut of that face. The lowest in the same cell and on the same k-mesh is taken, unless one on another mesh, or in a smaller cell that tiles this one, is clearly lower. Any with more paired anions is passed over. The table's slab is run as it stands, in this cell and on this k-mesh, and here it's 0.27 J/m² lower than the search's own. So the work of separation, the substrate's bare levels and the contact potential are that slab's. The bare film is the search's own, and may not be its lowest.", "check_against_measurements": {"summary": "The works were compared with published values for 30 pairs. The 6 pairs of solid elements, whose values rest on estimated surface energies, were 0.27 J/m² off (root mean square), but the 24 of a metal on a carbide, nitride or boride, mostly measured as liquid drops and then raised by 28% (the median by which the solid metals' calculated surface energies exceed their liquids' measured surface tensions), were 1.3 J/m² too high on average, and their differences hardly beat predicting none (1.15 against 1.26 J/m²). The work functions of 41 faces, nearly all of elements, were 0.31 eV off, and 0.11 eV too low on average. Works between other compounds, and the distance, are unchecked. About a fifth of the library was added after this comparison: most of its magnets, ordered alloys and semimetals, every crystal of over 24 atoms, and those with Pr, Nd or a noble gas.", "properties": {"work of separation": {"bar": "missed, with an error in a change of 1.18 J/m², against a bar of 0.45 and 1.44 for predicting no change", "least_change_taken_as_resolved": "1.45 J/m²"}, "contact potential": {"bar": "missed, with an error in a change of 0.41 eV, against a bar of 0.30 and 0.82 for predicting no change", "least_change_taken_as_resolved": "0.45 eV"}}}, "warnings": ["Nothing tests how far the two crystals would react in time, or whether this interface could be grown. Other faces, endings or oxygen contents can give very different values."], "caution": "Some of these results are doubtful; see the notes after them.", "substrate": {"formula": "IrGe4", "space_group": "P3_121", "lattice_lengths_A": [6.206, 6.206, 7.779], "face": "(0001)", "cells_in_the_ending": 1, "outer_planes_before_relaxing": "Ge, Ir at 0.4 Å, Ge at 0.8 Å, Ge₂ at 1.7 Å", "on_the_relaxed_bare_face": "each element's outermost atom lies at a depth of 0.0 Å for Ge and 0.4 Å for Ir", "bare_work_function_eV": 4.6}, "film": {"formula": "PdTe2", "space_group": "P-3m1", "lattice_lengths_A": [4.056, 4.056, 5.169], "face": "(0001)", "cells_in_the_ending": 1, "outer_planes_before_relaxing": "Te, Pd at 1.4 Å, Te at 2.7 Å", "on_the_relaxed_bare_face": "each element's outermost atom lies at a depth of 0.0 Å for Te and 1.4 Å for Pd", "note": "The lattice lengths are the unstrained crystal's, and the bare levels the strained film's.", "bare_work_function_eV": 4.88}, "fit": "7 cells of PdTe₂(0001) on 3 of IrGe₄(0001), with [5-4-10] along [1-100], in 100.1 Å² and 138 atoms; the film is strained by +0.2% and +0.2% in the plane and −0.1% along its normal", "values": {"work_of_separation_J_per_m2": 1.08, "shortest_distance_across_A": 2.57, "contact_potential_eV": 0.28}, "standard_errors": {}, "definitions": {"work_of_separation_J_per_m2": "The energy to part the interface into two relaxed slabs, with the film still strained.", "shortest_distance_across_A": "The shortest distance between an atom of the substrate and one of the film.", "contact_potential_eV": "The film's work function less the substrate's, on the bare faces that join."}, "search": ["the learned potential PET-MAD, with D3's dispersion, relaxed 96 placings of 3 pairs of endings, and has a work of separation of 1.24 J/m² for this one, against its own bare slabs", "IrGe₄ ends, before relaxing and in one cell of its face, in Ge, Ir at 0.4 Å, Ge at 0.8 Å, Ge₂ at 1.7 Å", "PdTe₂ ends, before relaxing and in one cell of its face, in Te, Pd at 1.4 Å, Te at 2.7 Å"], "other_endings": ["with IrGe₄ ending in Ge, Ge at 0.9 Å, Ir at 1.3 Å, Ge at 1.7 Å (the cut goes through a plane of Ge₂, and leaves it partly filled, with Ge), the search's own cells rank 0.24 J/m² behind in the same DFT, and that pair was taken no further", "with IrGe₄ ending in Ge₂, Ge at 0.9 Å, Ir at 1.3 Å, Ge at 1.7 Å, the search's own cells rank 0.39 J/m² behind in the same DFT, and that pair was taken no further"], "bonding": "shortest distance across 2.57 Å (Pd–Ge, the film's atom first); contacts within 1.17 times their covalent radii and 0.7 Å of both atoms' shortest: Pd–Ge 1.0 per nm² at 2.57 Å, Te–Ge 6.0 per nm² at 2.60–2.87 Å, Te–Ir 4.0 per nm² at 2.61–2.76 Å", "structure": {"cell_A": [[0.0, 10.749, 0.0], [-9.309, -5.375, 0.0], [0.0, 0.0, 40.32]], "symbols": "Ge Ge Ge Ir Ge Ge Ge Ge Ir Ge Ge Ge Ge Ir Ge Ge Ge Ge Ir Ge Ge Ge Ge Ir Ge Ge Ge Ge Ir Ge Ge Ge Ge Ir Ge Ge Ge Ge Ir Ge Ge Ge Ge Ir Ge Ge Ge Ge Ir Ge Ge Ge Ge Ir Ge Ge Ge Ge Ir Ge Ge Ge Ge Ir Ge Ge Ge Ge Ir Ge Ge Ge Ge Ir Ge Te Pd Te Te Pd Te Te Pd Te Te Pd Te Te Pd Te Te Pd Te Te Pd Te Te Pd Te Te Pd Te Te Pd Te Te Pd Te Te Pd Te Te Pd Te Te Pd Te Te Pd Te Te Pd Te Te Pd Te Te Pd Te Te Pd Te Te Pd Te Te Pd Te", "substrate_atoms": 75, "positions_from_the_learned_potential_A": [[-0.15, 0.14, 6.62], [-5.96, 5.1, 6.68], [-6.3, 2.64, 7.57], [-4.12, 3.76, 8.23], [-3.92, 1.3, 8.49], [-0.21, 0.45, 9.36], [-1.89, 3.33, 9.31], [-5.33, 3.96, 10.31], [-7.35, 5.4, 10.71], [-2.13, 1.41, 11.03], [-3.34, 4.97, 11.98], [-5.01, 2.07, 11.98], [-7.0, 4.2, 12.89], [-0.98, 1.7, 13.28], [-3.22, 2.83, 13.66], [-8.84, 5.4, 14.63], [-5.47, 5.38, 14.57], [-6.33, 2.6, 15.45], [-4.08, 3.69, 15.87], [-3.94, 1.19, 16.16], [-0.29, 0.47, 17.37], [-1.93, 3.47, 17.17], [-5.21, 4.34, 17.99], [-7.36, 5.43, 18.34], [-2.35, 1.47, 18.61], [-3.26, 5.51, 6.62], [-9.07, -0.28, 6.68], [-0.1, 2.64, 7.57], [-7.23, -1.61, 8.23], [-7.02, 6.68, 8.49], [-3.31, 5.83, 9.36], [-5.0, -2.04, 9.31], [-8.43, -1.42, 10.31], [-1.14, 5.4, 10.71], [-5.23, 6.79, 11.03], [-6.44, -0.41, 11.98], [-8.12, -3.31, 11.98], [-0.8, 4.2, 12.89], [-4.09, 7.08, 13.28], [-6.33, -2.59, 13.63], [-2.66, 5.41, 14.66], [-8.58, -0.0, 14.53], [-0.17, 2.51, 15.55], [-7.19, -1.72, 15.8], [-6.96, 6.56, 16.22], [-3.21, 5.99, 17.53], [-5.08, -2.06, 17.25], [-8.42, -1.37, 17.88], [-0.94, 5.46, 18.33], [-5.33, 6.92, 19.13], [-6.36, 0.14, 6.62], [-2.86, -0.28, 6.68], [-3.2, 8.02, 7.57], [-1.02, 9.14, 8.23], [-0.81, 6.68, 8.49], [-6.41, 0.45, 9.36], [-8.1, 3.33, 9.31], [-2.23, 9.33, 10.31], [-4.24, 0.03, 10.71], [-8.34, 1.41, 11.03], [-0.23, 10.34, 11.98], [-1.91, 7.44, 11.98], [-3.9, -1.18, 12.89], [-7.19, 1.7, 13.28], [-0.13, 8.19, 13.66], [-5.73, 0.0, 14.56], [-2.37, -0.01, 14.55], [-3.27, 7.9, 15.58], [-1.0, 9.07, 15.88], [-0.77, 6.58, 16.18], [-6.49, 0.43, 17.15], [-8.08, 3.44, 17.05], [-2.28, -1.23, 18.0], [-4.34, 0.07, 18.28], [-8.28, 1.54, 18.69], [-6.48, 5.19, 33.7], [-8.7, -4.79, 32.34], [-8.25, 3.65, 31.0], [-6.48, 5.19, 28.54], [-8.7, -4.8, 27.18], [-8.25, 3.65, 25.81], [-6.33, 5.25, 23.16], [-8.65, -4.81, 22.18], [-8.12, 3.9, 20.49], [-2.49, 5.96, 33.7], [-4.71, 6.72, 32.34], [-4.26, 4.42, 31.0], [-2.49, 5.95, 28.54], [-4.71, 6.72, 27.18], [-4.26, 4.42, 25.81], [-2.62, 5.91, 23.53], [-4.55, 6.59, 21.53], [-4.14, 4.12, 20.53], [-3.82, 2.12, 33.7], [-6.04, 2.89, 32.34], [-5.59, 0.58, 31.0], [-3.82, 2.12, 28.54], [-6.04, 2.88, 27.18], [-5.59, 0.58, 25.81], [-3.99, 1.93, 23.44], [-6.04, 2.86, 21.91], [-6.03, 0.65, 20.27], [-7.81, 1.35, 33.7], [-0.72, 7.49, 32.34], [-0.27, 5.19, 31.0], [-7.81, 1.35, 28.54], [-0.72, 7.49, 27.18], [-0.27, 5.19, 25.81], [-7.77, 1.4, 23.42], [-0.73, 7.5, 22.2], [-0.54, 5.2, 20.91], [-9.14, -2.49, 33.7], [-2.05, 3.65, 32.34], [-1.6, 1.35, 31.0], [-9.14, -2.49, 28.54], [-2.05, 3.65, 27.18], [-1.6, 1.35, 25.81], [-9.02, -2.5, 23.55], [-2.11, 3.58, 22.31], [-1.62, 1.31, 21.1], [-1.16, 9.8, 33.7], [-3.38, -0.19, 32.34], [-2.93, 8.26, 31.0], [-1.16, 9.79, 28.54], [-3.38, -0.19, 27.18], [-2.93, 8.26, 25.81], [-1.08, 9.68, 23.64], [-3.42, -0.3, 22.06], [-2.67, 8.37, 20.59], [-5.15, -1.72, 33.7], [-7.37, -0.95, 32.34], [-6.92, -3.26, 31.0], [-5.15, -1.72, 28.54], [-7.37, -0.96, 27.18], [-6.92, -3.26, 25.81], [-5.25, -1.94, 22.98], [-7.48, -1.01, 21.87], [-7.84, -3.09, 19.87]], "relaxed_positions_A": [[-0.15, 0.14, 6.62], [-5.96, 5.1, 6.68], [-6.3, 2.64, 7.57], [-4.12, 3.76, 8.23], [-3.92, 1.3, 8.49], [-0.21, 0.45, 9.36], [-1.89, 3.33, 9.31], [-5.33, 3.96, 10.31], [-7.35, 5.4, 10.71], [-2.13, 1.41, 11.03], [-3.34, 4.97, 11.98], [-5.01, 2.07, 11.98], [-7.0, 4.2, 12.89], [-0.98, 1.7, 13.28], [-3.23, 2.83, 13.64], [-8.86, 5.39, 14.64], [-5.48, 5.38, 14.57], [-6.34, 2.6, 15.46], [-4.09, 3.69, 15.88], [-3.94, 1.19, 16.17], [-0.33, 0.44, 17.34], [-1.94, 3.45, 17.19], [-5.26, 4.3, 18.0], [-7.4, 5.4, 18.37], [-2.38, 1.45, 18.63], [-3.26, 5.51, 6.62], [-9.07, -0.28, 6.68], [-0.1, 2.64, 7.57], [-7.23, -1.61, 8.23], [-7.02, 6.68, 8.49], [-3.31, 5.83, 9.36], [-5.0, -2.04, 9.31], [-8.43, -1.42, 10.31], [-1.14, 5.4, 10.71], [-5.23, 6.79, 11.03], [-6.44, -0.41, 11.98], [-8.12, -3.31, 11.98], [-0.8, 4.2, 12.89], [-4.09, 7.08, 13.28], [-6.33, -2.6, 13.63], [-2.66, 5.42, 14.66], [-8.58, -0.01, 14.53], [-0.18, 2.51, 15.56], [-7.19, -1.73, 15.81], [-6.98, 6.55, 16.22], [-3.26, 5.89, 17.43], [-5.11, -2.06, 17.26], [-8.44, -1.35, 17.88], [-0.98, 5.45, 18.35], [-5.39, 6.87, 19.12], [-6.36, 0.14, 6.62], [-2.86, -0.28, 6.68], [-3.2, 8.02, 7.57], [-1.02, 9.14, 8.23], [-0.81, 6.68, 8.49], [-6.41, 0.45, 9.36], [-8.1, 3.33, 9.31], [-2.23, 9.33, 10.31], [-4.24, 0.03, 10.71], [-8.34, 1.41, 11.03], [-0.23, 10.34, 11.98], [-1.91, 7.44, 11.98], [-3.9, -1.18, 12.89], [-7.19, 1.7, 13.28], [-0.13, 8.18, 13.66], [-5.75, -0.0, 14.57], [-2.38, -0.01, 14.56], [-3.3, 7.91, 15.58], [-1.01, 9.05, 15.89], [-0.78, 6.57, 16.19], [-6.51, 0.43, 17.14], [-8.09, 3.41, 17.07], [-2.33, -1.24, 17.99], [-4.37, 0.07, 18.3], [-8.3, 1.5, 18.71], [-6.48, 5.23, 33.73], [-8.7, -4.76, 32.37], [-8.25, 3.69, 31.03], [-6.48, 5.22, 28.58], [-8.69, -4.76, 27.21], [-8.25, 3.69, 25.85], [-6.32, 5.26, 23.17], [-8.66, -4.85, 22.24], [-8.12, 3.92, 20.53], [-2.49, 5.99, 33.73], [-4.71, 6.76, 32.37], [-4.26, 4.46, 31.03], [-2.49, 5.99, 28.58], [-4.71, 6.76, 27.21], [-4.26, 4.46, 25.85], [-2.63, 5.89, 23.51], [-4.54, 6.58, 21.53], [-4.14, 4.12, 20.53], [-3.82, 2.15, 33.73], [-6.04, 2.92, 32.37], [-5.59, 0.62, 31.03], [-3.82, 2.15, 28.58], [-6.04, 2.92, 27.21], [-5.59, 0.62, 25.85], [-3.98, 1.89, 23.43], [-6.02, 2.88, 21.94], [-6.04, 0.69, 20.28], [-7.81, 1.39, 33.73], [-0.72, 7.53, 32.37], [-0.27, 5.23, 31.03], [-7.81, 1.38, 28.58], [-0.72, 7.53, 27.21], [-0.27, 5.22, 25.85], [-7.76, 1.39, 23.41], [-0.73, 7.46, 22.22], [-0.56, 5.16, 20.91], [-9.14, -2.45, 33.73], [-2.05, 3.69, 32.37], [-1.6, 1.39, 31.03], [-9.14, -2.45, 28.58], [-2.05, 3.69, 27.21], [-1.6, 1.38, 25.85], [-9.0, -2.52, 23.58], [-2.11, 3.55, 22.32], [-1.6, 1.29, 21.1], [-1.16, 9.83, 33.73], [-3.38, -0.15, 32.37], [-2.93, 8.3, 31.03], [-1.16, 9.83, 28.58], [-3.38, -0.15, 27.21], [-2.93, 8.3, 25.85], [-1.11, 9.66, 23.66], [-3.41, -0.32, 22.04], [-2.62, 8.33, 20.53], [-5.15, -1.68, 33.73], [-7.37, -0.92, 32.37], [-6.92, -3.22, 31.03], [-5.15, -1.69, 28.58], [-7.36, -0.92, 27.21], [-6.92, -3.22, 25.85], [-5.26, -1.94, 22.95], [-7.5, -0.99, 21.89], [-7.9, -3.07, 19.85]], "largest_force_eV_per_A": 0.036}, "notes_on_the_results": {"warnings": ["The joined cell has rearranged, moving an atom of Te in PdTe₂ by 1.3 Å, and another search could end elsewhere.", "Alone, the slab of IrGe₄ has rearranged, moving an atom of Ge by 1.9 Å. Its bare levels are that slab's, and the work is measured against it.", "The method joins the film to the table's slab again only where under 0.5 J/m² of work is left, so this joined cell is the search's own, and may not be the lowest. A lower one would have a higher work, and could have another line-up and dipole.", "The comparison with measurements had each search's own bare slabs and joined cell, so it doesn't test a work that is found this way."]}, "run_times": ["structure search with the learned potential PET-MAD and D3 (138 atoms): 248 s on 16 vCPUs (Intel Xeon).", "r²SCAN+rVV10 relaxation of a slab in our DFT code, 7 runs (63 to 138 atoms): 57 to 496 s each on 16 vCPUs (AMD EPYC).", "r²SCAN+rVV10 single point of a slab in our DFT code, 3 runs (138 atoms): 221 to 331 s each on 60 vCPUs (Intel Xeon).", "r²SCAN+rVV10 single point of a slab in our DFT code, 4 runs (63 to 75 atoms): 95 to 139 s each on 16 vCPUs (AMD EPYC).", "r²SCAN+rVV10 single point of the table's slab in our DFT code (75 atoms): 122 s on 16 vCPUs (Intel Xeon)."]}